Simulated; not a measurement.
{"formula": "YCoO3", "space_group": "Pnma", "property": "point defect", "of": {"defect": "Co on Y's site"}, "method": {"name": "r²SCAN supercell at one k-point, searched from several starting structures in PBEsol, corrected for its size, and set against HSE06's band edges", "program": "VASP 6.6.1, with our DFT code for the band edges and the permittivity, and pydefect 0.10.1 for the correction"}, "notes": ["Charges from +2 to −2 were calculated, in a supercell of 80 atoms whose images lie 10.3 Å apart. There, at one mean-value k-point, away from Γ, VASP relaxed 28 defect structures with PBEsol, and then, with r²SCAN, the best at each charge that the defect held. A relaxation stops, often at its first step in the second functional, once it is predicted to gain under 4 meV more in the first or 8 meV in the second, and that gain is counted. One that runs out of steps may have up to 50 meV left. The size correction (after Kumagai and Oba) uses a static permittivity of 16.7 to 17.5 by axis.", "The remaining notes are on the crystal's structure and ground state.", "A real form can lie above another if it is made at high pressure or temperature. DFT can also misrank two forms, as r²SCAN puts rutile above anatase, and hcp Co above bcc."], "caution": "Some of these results are doubtful; see the notes after them.", "values": {"host_band_gap_eV": 3.17, "stable_charges": [2, 1, 0, -1], "further_charges_may_be_stable": true, "transition_levels": [{"charges": "+2/+1", "above_valence_band_eV": null, "below_conduction_band_eV": null}, {"charges": "+1/0", "above_valence_band_eV": null, "below_conduction_band_eV": null}, {"charges": "0/-1", "above_valence_band_eV": 2.11, "below_conduction_band_eV": 1.06}], "formation_energy_with_fermi_level_at_valence_band_top_eV": {"+2": -1.19, "+1": null, "0": 1.38, "-1": 3.49, "-2": 6.98}, "formation_energy_with_fermi_level_in_mid_gap_eV": 1.38, "growth_for_these_energies": {"chemical_potentials_from_elements_at_0_K_eV": {"Co": -1.73, "Y": -8.05}, "in_equilibrium_with": ["solid Y₂O₃ from the Materials Project", "solid Co₃O₄ from the Materials Project"]}, "unpaired_electrons": {"+2": 2, "+1": 5, "0": 4, "-1": 3}}, "structure": {"cell": {"a": 5.413, "b": 7.358, "c": 5.131}, "sites": [["Y", "4c", 0.0697, 0.25, 0.4816], ["Co", "4a", 0, 0, 0], ["O", "4c", 0.4739, 0.25, 0.5968], ["O", "8d", 0.2, 0.5488, 0.6945]], "relaxed_in": "r²SCAN", "starting_structure": "a calculated one from the Materials Project"}, "ground_state": {"method": "r²SCAN", "program": "our DFT code", "energy_above_hull_meV_per_atom": 14, "magnetic_order": "none"}, "notes_on_the_results": {"notes": ["Aligned by the mean electrostatic potential, HSE06's valence-band top lies 1.65 eV below r²SCAN's, and its conduction-band bottom 0.54 eV above r²SCAN's, whose gap is 0.98 eV with the supercell's settings. Unless it is said below, a deep level stays put while those edges move, so its depth changes by that edge's shift.", "It isn't clear whether one of its orbitals shifts with a band edge from r²SCAN to HSE06, which leaves its level (+2/+1) unsettled.", "At a charge of 0, with four unpaired electrons and 65% of the atoms' spin on one Co, it has 6 O at 1.91 to 2.68 Å, where Y had 8 O at 2.22 to 2.55 Å (of which 2 O are now 2.81 Å away), and lies 0.3 Å off the site. At a charge of −1, with three unpaired electrons and 74% of the atoms' spin on one Co, it has 6 O at 1.97 to 2.68 Å, where Y had 8 O at 2.22 to 2.55 Å (of which 2 O are now 2.84 Å away), and lies 0.3 Å off the site. At a charge of +1, with five unpaired electrons and 55% of the atoms' spin on one Co, it has 6 O at 1.89 to 2.67 Å, where Y had 8 O at 2.22 to 2.55 Å (of which 2 O are now 2.85 Å away), and lies 0.3 Å off the site. At a charge of +2, with two unpaired electrons and 66% of the atoms' spin on two Co, it has 5 O at 1.91 to 1.98 Å, where Y had 8 O at 2.22 to 2.55 Å (of which 3 O are now 2.58 to 3.11 Å away), and lies 0.6 Å off the site.", "By these energies the crystal can't form from O₂ at 1000 K and 1 bar (−1.10 eV for O), so the growth that needs the least of that gas is taken, whether or not it is the best.", "At a charge of +1 the defect can capture an electron from the conduction-band bottom, which frees 1.68 eV. Its luminescence isn't settled, since its level (+1/0) turns on whether one of its orbitals moves with a band edge, which is in doubt, so these numbers are only for information. The atoms then move, by 0.6 amu^½ Å in mass-weighted distance, and give 0.46 eV to phonons, so the emission peaks at 1.21 eV. Of that relaxation, 0.09 eV is the correction for the cell's size, mostly for the ions' polarisation beyond it. The motion and its forces are only those within the cell. By the forces that set off that motion, the phonons' mean energy is 23 meV, and so the Huang–Rhys factor is 20. That makes the band 0.25 eV wide at half its height in the cold, and 0.38 eV at 300 K. The two states' parabolas cross 0.79 eV up, which is the classical barrier to capture without light. Any error in HSE06's gap passes into these energies.", "At a charge of −1 at least one starting structure didn't settle, or rearranged the whole cell, and is left out. Where Co has a partly filled d or f shell, its levels are less sure, since r²SCAN misplaces such a shell. This method has missed carriers that trap themselves on low-spin Co in its oxides, so it may miss one on Co here, and a level near a band edge may in truth be deeper.", "These numbers aren't settled, and are only for information. With the Fermi level at the valence-band top, the formation energy came out at −0.11 eV at a charge of +1. Counted from the valence-band top, the runs put the level (+2/+1) at 1.08 eV and the level (+1/0) at 1.49 eV.", "With the Fermi level less than 0.60 eV above the valence-band top its energy is below zero, so it would form until it had pushed the Fermi level back.", "An electron that might trap itself beside it wasn't sought. Only the nearest neighbours are listed, so longer bonds may be left out. The host's Co may turn high-spin beside a defect, which wasn't sought, so lower states may have been missed. HSE06 may make the gap of a non-magnetic compound of Co far too wide, as it does pyrite's by over 1 eV, so levels may lie nearer one edge or both than is given. The edges' error also passes into the formation energies of charged states, and of those with a shallow or localised carrier.", "The remaining notes are on the crystal's structure and ground state.", "The crystal lies 14 meV per atom above another structure of this formula, one from our own calculations in space group P2_1/m.", "At its size, the gap in r²SCAN is typically 20 to 40% too narrow, by our tests, and can be under half the real one."], "on_the_method": {"known_error": "This sort of defect wasn't checked systematically, but donors' levels deeper than 0.1 eV were 0.4 eV from measured ones on average, and anion vacancies' 0.6 eV; formation energies were 0.5 eV off for Schottky and Frenkel pairs, nearly all in halides, and a like calculation of neutral oxygen vacancies was 0.8 eV off."}}, "run_times": {"this_property": ["Our DFT code, r²SCAN single point, 2 runs (20 atoms): 9 s (54 k-points) and 15 s (200 k-points) on 4 vCPUs (AMD EPYC).", "Our DFT code, HSE06 single point with band energies (20 atoms, 90 k-points, bands at 4 k-points): 3.4 min on 16 vCPUs (AMD EPYC).", "Our DFT code, r²SCAN single point with band energies (20 atoms, 96 k-points, bands at 4 k-points): 21 s on 4 vCPUs (AMD EPYC).", "Our DFT code, r²SCAN DFPT Γ-point phonons, permittivity and Born charges with their ground state (20 atoms, 120 k-points, further k-points of its own for the field's response): 3.2 min on 16 vCPUs (AMD EPYC).", "pydefect, finite-size charge corrections, 29 runs: 2 to 3 s each on 4 vCPUs, summing to 63 s.", "Its runs, timed or not, include those on the perfect crystal, and any on an element, but not those behind its hull of competing phases."]}}